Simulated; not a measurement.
{"formula": "Pd12PtAu3", "space_group": "P4/mmm", "property": "magnetocrystalline anisotropy and orbital moments", "method": {"name": "r²SCAN with spin–orbit coupling, in the projected form, by second variation, summed by tetrahedra, without the spins' canting", "program": "dft", "known_error": "On 20 ferromagnetic metals in our tests, given their measured structures and orders, it had the measured easy direction for 16 and the anisotropy constant within a factor of two for 10, but another order can reverse its sign. r²SCAN has no unique form for spins that can tilt. On 60 random magnets with small cells, in the DFT code but with smearing, older PAW data and coarser k-meshes, the spin–orbit part in its multicollinear form, which we trust less, differed from the projected form's by a median of 21%, and had the other sign for 6."}, "notes": ["With so heavy an element, second variation can be a third off a self-consistent result.", "The anisotropy is for 0 K, and includes the dipolar energy. We haven't tested the orbital moments against measurements.", "An element's sites are numbered as they come in the structure.", "The remaining notes are on the crystal's structure and ground state.", "The magnetic orders were compared without spin–orbit coupling, which is strong on Pt, and can change which is lowest."], "caution": "The crystal's structure or ground state is in some doubt; see the notes after the results.", "structure": {"cell": {"a": 3.956, "c": 15.786}, "sites": [["Pd", "1a", 0, 0, 0], ["Pd", "1b", 0, 0, 0.5], ["Pd", "2g", 0, 0, 0.2485], ["Pd", "4i", 0, 0.5, 0.1219], ["Pd", "4i", 0, 0.5, 0.3741], ["Pt", "1c", 0.5, 0.5, 0], ["Au", "1d", 0.5, 0.5, 0.5], ["Au", "2h", 0.5, 0.5, 0.2479]], "relaxed_in": "r²SCAN", "starting_structure": "a calculated one from the Alexandria database"}, "values": {"anisotropy_constant_MJ_per_m3": 0.92, "anisotropy_energy_meV_per_magnetic_atom": 0.16, "easy_axis": "c", "direction_is_clear_of_the_k_point_error": true, "spin_magnetisation_T": 0.18, "orbital_moments_μB": {"spins along c": {"Pd1": -0.01, "Pd2": 0.031, "Pd3": 0.02, "Pd4": 0.028, "Pd5": 0.025, "Pt": 0.208, "Au1": 0.013, "Au2": 0.023}, "spins along a": {"Pd1": 0.021, "Pd2": 0.031, "Pd3": 0.034, "Pd4": 0.015, "Pd5": 0.025, "Pt": 0.248, "Au1": 0.013, "Au2": 0.023}}}, "ground_state": {"method": "r²SCAN", "program": "dft", "energy_above_hull_meV_per_atom": 4, "magnetic_order": "ferromagnetic"}, "notes_on_the_results": {"notes": ["Spin–orbit coupling is added to the collinear state by second variation. In r²SCAN the spin moments within atomic spheres are Pd1 0.35, Pd2 0.25, Pd3 0.25, Pd4 0.36, Pd5 0.23, Pt 0.51 μB. The magnetic atoms are taken to be those of Pd1, Pd2, Pd3, Pd4 and Pt.", "The easy axis is c. Spins at right angles to it, along a, cost 0.157 meV per magnetic atom more, so K = 0.92 MJ/m³, to within about 0.21 from the k-points and how they are summed.", "In meV per magnetic atom, the energy along a less that along c is made of +0.087 from spin–orbit coupling in second variation with smearing, +0.071 from removing the smearing and +0.000 from the dipolar fields between the atoms (without a sample's shape). Half the change in each element's spin–orbit energy is Pd −0.070, Pt +0.220, Au −0.025. That splits what two elements cause together equally between them, and would add up to the first part if second order were exact. Here the shares add up to +0.125, which is far from it, so they are at best a rough guide to which element causes the anisotropy.", "Orbital moments are means over a site's atoms, projected on orthogonalised (Löwdin) atomic orbitals, in second variation, and positive where parallel to the atom's spin.", "The anisotropy field 2|K|/M would be 12.6 T and the hardness 5.88, but no field, magnetic hardness or energy product is given as a value where μ₀M is under 0.2 T.", "The dipolar part is summed over the spin density of the run without spin–orbit coupling. It leaves out each atom's field on itself, taking an atom to be all the points that lie nearest to it.", "In its projected form, r²SCAN sees the spin density only along the direction that is being tested, so a tilt of the spins away from that direction has no exchange field. Symmetry lets the spins cant when they lie along some of these directions. The projected form leaves out the energy of that canting, which can exceed the whole anisotropy, and reverse its sign.", "The finest k-mesh has 5,400 points. The directions' energies are summed on it by tetrahedra, which have no smearing but converge more slowly with the k-mesh. The density, the spin and orbital moments and the elements' shares have a Gaussian smearing of 0.1 eV. The PAW data and the cutoff, of 627 eV, are the defaults of the DFT code.", "The remaining notes are on the crystal's structure and ground state.", "DFT often gives a metal weak moments that the real one lacks, so this one's may not be real."]}, "run_times": {"this_property": ["r²SCAN single point (16 atoms, 200 k-points, spin-polarised): 32 s on 8 vCPUs (Intel Xeon).", "NumPy and SciPy, dipolar sum over the spin density: 6 s on 8 vCPUs (Intel Xeon).", "r²SCAN single point with force-theorem magnetic anisotropy, continued from the converged state, 2 runs (16 atoms, 200 k-points, spin-polarised): 5.4 min (1,600-point k-mesh for the non-self-consistent bands) and 12 min (5,400-point k-mesh for the non-self-consistent bands) on 8 vCPUs (Intel Xeon).", "Together these used 2.4 vCPU-hours."]}}